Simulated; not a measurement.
{"formula": "AgMgInF6", "space_group": "P4_2nm", "property": "piezoelectric response", "method": {"name": "r²SCAN, from the Berry phases and stresses of strained cells, the Born charges and the vibrations at Γ, at 0 K", "program": "dft", "known_error": "In our tests of r²SCAN on three crystals like wurtzite, d₃₃ was 2 to 20% from the measured one, and a soft crystal's coefficients, or those whose electrons' and atoms' parts largely cancel, can be much further off."}, "notes": ["The coefficients are the independent ones of one domain, in Voigt's notation, with x along a and y in the plane of a and b. e is for a held strain, and d for a free crystal. Both change sign in the inverted crystal.", "The remaining notes are on the crystal's structure and ground state.", "r²SCAN puts Cu's and Ag's filled d levels too high, so such a compound's gap is typically 1 to 2 eV too narrow, and can close."], "caution": "Some of these results are doubtful; see the notes after them.", "structure": {"cell": {"a": 5.036, "c": 9.84}, "sites": [["Ag", "2a", 0, 0, 0], ["Mg", "2a", 0, 0, 0.3309], ["In", "2a", 0, 0, 0.6697], ["F", "4c", 0.1721, 0.1721, 0.4954], ["F", "4c", 0.2102, 0.2102, 0.1954], ["F", "4c", 0.2222, 0.2222, 0.8083]], "relaxed_in": "r²SCAN", "starting_structure": "a calculated one from the Alexandria database"}, "values": {"largest_longitudinal_e_C_per_m2": null, "largest_longitudinal_d_pC_per_N": null, "largest_shear_d_pC_per_N": null, "size_of_hydrostatic_d_pC_per_N": null, "largest_longitudinal_g_mV_m_per_N": null, "largest_thickness_coupling_k2_percent": null, "largest_shear_thickness_coupling_k2_percent": null, "largest_clamped_film_e31f_C_per_m2": null, "largest_harvesting_figure_GPa": null, "e_C_per_m2": null, "d_pC_per_N": null}, "ground_state": {"method": "r²SCAN", "program": "dft", "energy_above_hull_meV_per_atom": 39, "magnetic_order": "none"}, "notes_on_the_results": {"notes": ["No reliable coefficients were found. With the atoms free, the lowest eigenvalue of the elastic constants, which counts a shear's constant twice, is −2.7 GPa. That rests on the vibration at 21 cm⁻¹, a small error in which would change it greatly, so the calculation can't tell whether the crystal is mechanically stable. The lowest eigenvalue belongs to a strain in the proportions ε₁ = 1, ε₂ = −1, with x along a and y in the plane of a and b. What the strained cells gave in r²SCAN follows. Those numbers are for a cell that is held in this shape, and don't count as results. Elastic constants, with the atoms free and no field: C₁₁ = 89.3, C₁₂ = 91.9, C₁₃ = 66.4, C₃₃ = 141, C₄₄ = 13.1 and C₆₆ = 65.4 GPa. Piezoelectric stress coefficients, with x along a and y in the plane of a and b: e₁₅ = 0.04, e₃₁ = 0.03 and e₃₃ = −0.11 C/m².", "The lowest vibration at Γ, at 21 cm⁻¹, is too near zero to tell whether the crystal would distort."]}, "run_times": {"this_property": ["r²SCAN DFPT Γ-point phonons, permittivity and Born charges with their ground state (18 atoms, 64 k-points, further k-points of its own for the field's response): 54 s on 16 vCPUs (AMD EPYC).", "r²SCAN single point with Berry-phase polarisation, 5 runs (18 atoms, 75 k-points): 16 to 21 s each on 4 vCPUs (AMD EPYC), summing to 93 s.", "Together these used 21 vCPU-minutes."]}}